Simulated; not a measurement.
{"formula": "Sr2YbCu2O4Cl2", "space_group": "I4/mmm", "property": "plasma frequency and Fermi velocity", "method": {"name": "r²SCAN+U (U = 3 eV on Cu)", "program": "The DFT code and BoltzTraP2 26.3.1", "known_error": "In our tests on 28 metals, its plasma frequencies missed the measured ones by 13% in the median and were mostly too high, most of all in the magnets Fe and FeSn, at 1.7 and 2.6 times the measured."}, "notes": ["The sums over the Fermi surface are at 300 K, without spin–orbit coupling, averaged over magnetic domains. The plasma frequency is Drude's, unscreened. All electrons are taken to have one mean free path λ, which isn't calculated. Correlations that make electrons heavier are left out.", "These figures depend on the U, and this method can leave a real Mott insulator metallic.", "These are the figures of the magnetic order that is given, and can change much with that order.", "The remaining notes are on the crystal's structure and ground state.", "r²SCAN binds trivalent Yb too weakly, by about 0.6 eV for each Yb atom beyond its usual error, and divalent YbCl₂ by 0.4, in our tests against measurement. It also puts Yb's filled 4f levels too high, which narrows the gap of a compound of divalent Yb or closes it.", "r²SCAN+U can choose the wrong magnetic order, or give one to a crystal that really has none."], "caution": "Some of these results are doubtful; see the notes after them.", "structure": {"cell": {"a": 3.944, "c": 21.885}, "sites": [["Sr", "4e", 0, 0, 0.1471], ["Yb", "2a", 0, 0, 0], ["Cu", "4e", 0, 0, 0.4349], ["O", "8g", 0, 0.5, 0.0674], ["Cl", "4e", 0, 0, 0.2988]], "relaxed_in": "r²SCAN+U (U = 3 eV on Cu)", "starting_structure": "a calculated one from the Open Quantum Materials Database"}, "values": {"plasma_frequency_eV": 1.56, "rms_fermi_velocity_1e5_m_per_s": 1.36, "resistivity_times_mean_free_path_1e-16_ohm_m2": 67.9, "lowest_plasma_frequency_eV": 0.07, "highest_plasma_frequency_eV": 1.91, "resistivity_times_mean_free_path_along_best_axis_1e-16_ohm_m2": 45.5, "resistivity_times_mean_free_path_along_worst_axis_1e-16_ohm_m2": null}, "ground_state": {"method": "r²SCAN+U", "program": "dft", "energy_above_hull_meV_per_atom": 75, "magnetic_order": "antiferromagnetic"}, "notes_on_the_results": {"notes": ["The plasma frequency is 1.91 eV in the ab plane and 0.07 along c, with a root mean square of 1.56. On their own k-mesh, these sums have 0.79 states per eV and atom at the Fermi level.", "The resistivity times λ is 45.5 × 10⁻¹⁶ Ω m² in the ab plane and 5800 along c, with a harmonic mean of 67.9. A product of over 999 isn't given as a value, since it is only rough, and the k-mesh's noise can make it far too low.", "These figures aren't quite converged: between the two densest k-meshes that were used, the lowest, the middle and the highest plasma frequency differ by 0.01, 0.05 and 0.07 eV, and their root mean square by 2%.", "A plasma frequency under 0.2 eV may be mostly the k-mesh's noise.", "A check of the slopes at some points suggests that the interpolation makes the plasma frequency about 5% too low.", "The remaining notes are on the crystal's structure and ground state.", "The crystal comes out as a metal with its U, which suits insulators: a U favours moments, and an order of charges or orbitals that would open a gap can be missed."]}, "run_times": {"this_property": ["r²SCAN+U single point with band energies, 49 runs (22 atoms, 400 k-points, spin-polarised): from 4.1 min (bands at 354 k-points) to 9.5 min (bands at 401 k-points) on 32 vCPUs (Intel Xeon), summing to 5.3 h.", "BoltzTraP2, band interpolation and Boltzmann transport, 4 runs (22 atoms, 10 bands): from 3 s (69 irreducible k-points) to 8 s (1,416 irreducible k-points) on 4 vCPUs, summing to 18 s.", "BoltzTraP2, band interpolation and Boltzmann transport, 2 runs (22 atoms, 10 bands): 37 s (4,012 irreducible k-points) and 5.6 min (10,693 irreducible k-points) on 32 vCPUs.", "Together these used 173 vCPU-hours."]}}